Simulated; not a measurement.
{"formula": "Ag2VF6", "space_group": "P2_1/c", "property": "band gap", "method": {"name": "HSE06, without phonons or spin–orbit coupling", "program": "dft", "known_error": "In our tests on 44 magnetic insulators of 3d metals, HSE06 missed the measured gap, mostly an edge of absorption, by 0.7 eV on average, and was usually too wide."}, "notes": ["The least direct gap is taken within one spin.", "HSE06's band edges were sought on its k-mesh, at points where the ground state's bands lie at or near their edges, and where its own levels pointed to a narrower gap. So a place that symmetry doesn't fix is usually taken from those bands, and is only rough.", "Excitations within a partly filled d shell can absorb light far below this gap.", "Coordinates of k are in the reciprocal axes of the conventional cell.", "The remaining notes are on the crystal's structure and ground state.", "r²SCAN+U can choose the wrong magnetic order, or give one to a crystal that really has none.", "A U can give moments to a compound with one d electron that really has none, as it does the metal SrVO₃, and VO₂, whose ions really pair."], "caution": "The crystal's structure or ground state is in some doubt; see the notes after the results.", "structure": {"cell": {"a": 6.113, "b": 7.126, "c": 7.291, "beta": 129.52}, "sites": [["Ag", "4e", 0.2976, 0.0721, 0.6233], ["V", "2a", 0, 0, 0], ["F", "4e", 0.1782, 0.7337, 0.6185], ["F", "4e", 0.1895, 0.0387, 0.8902], ["F", "4e", 0.3002, 0.1124, 0.2902]], "relaxed_in": "r²SCAN+U (U = 1 eV on V)", "starting_structure": "a calculated one from the Alexandria database"}, "values": {"band_gap_eV": 3.09, "gap_type": "indirect", "valence_top_at": "near k = (0.1, 0, −0.53)", "conduction_bottom_at": "zone-boundary point k = (0.5, 0, 0)", "least_direct_gap_eV": 3.17, "least_direct_gap_at": "near k = (0.1, 0, −0.53)", "sizes_of_the_largest_moments_within_atomic_spheres_μB": {"V": 0.77}}, "ground_state": {"method": "r²SCAN+U", "program": "dft", "energy_above_hull_meV_per_atom": 7, "band_gap_eV": 1.35, "magnetic_order": "ferromagnetic", "kind_of_order_is_decided_in_this_method": false}, "notes_on_the_results": {"notes": ["Both edges belong to the majority spin.", "The remaining notes are on the crystal's structure and ground state.", "The crystal lies 7 meV per atom above another structure of this formula, one from our own calculations in space group P-1.", "The magnetic order is undecided, since the lowest states are too close to rank with confidence.", "The gap depends on the order: in r²SCAN+U and on the same k-points, another state, with opposed spins and no net moment, has a gap that is 0.08 eV wider."]}, "run_times": {"this_property": ["HSE06 single point with band energies (18 atoms, 36 k-points, bands at 7 k-points, spin-polarised): 82 s on 16 vCPUs (Intel Xeon)."]}}